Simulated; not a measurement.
{"formula": "AgPdSnS4", "space_group": "Imma", "property": "band gap", "method": {"name": "HSE06, without phonons or spin–orbit coupling", "program": "dft", "known_error": "In our tests HSE06 left no gap in two magnets that are measured to have one of about 1 eV or more."}, "notes": ["The calculation keeps the crystal's symmetry, so it could miss a gap that needs orbitals or charges to order, or atoms to pair.", "Spin–orbit coupling, which is left out, can open a gap in a partly filled 4d or 5d shell."], "caution": "The crystal's structure or ground state is in some doubt; see the notes after the results.", "values": {"band_gap_eV": 0.0, "sizes_of_the_largest_moments_within_atomic_spheres_μB": {"Pd": 0.42, "S": 0.14}}, "structure": {"cell": {"a": 7.5, "b": 7.561, "c": 10.278}, "sites": [["Ag", "4e", 0, 0.25, 0.6409], ["Pd", "4c", 0.25, 0.25, 0.25], ["Sn", "4a", 0, 0, 0], ["S", "8h", 0, 0.0344, 0.245], ["S", "8i", 0.2367, 0.25, 0.0143]], "relaxed_in": "r²SCAN", "starting_structure": "a calculated one from the Alexandria database"}, "ground_state": {"method": "r²SCAN", "program": "dft", "energy_above_hull_meV_per_atom": 19, "band_gap_eV": 0.0, "band_gap_with_spin_orbit_eV": 0.0, "magnetic_order": "antiferromagnetic", "kind_of_order_is_decided_in_this_method": false}, "notes_on_the_results": {"notes": ["The valence and conduction bands overlap, by at least 0.49 eV.", "The remaining notes are on the crystal's structure and ground state.", "The magnetic order is undecided, since the lowest states are too close to rank with confidence. Only some starts reach its moments, and DFT often gives such a metal moments that the real one lacks, so this one's may not be real."]}, "run_times": {"this_property": ["HSE06 single point with band energies (28 atoms, 30 k-points, bands at 10 k-points, spin-polarised): 2.2 min on 32 vCPUs (AMD EPYC).", "PBEsol+U single point (28 atoms, 4 k-points, spin-polarised): 17 s on 4 vCPUs (AMD EPYC).", "HSE06 single point (28 atoms, 30 k-points, spin-polarised): 98 s on 32 vCPUs (AMD EPYC).", "Together these used 2.1 vCPU-hours."]}}